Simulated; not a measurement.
{"material": "A free film of wurtzite (P6₃mc) AlN with (0001) faces, 3 layers of cations thick, in a 2×2 cell, at its crystal's own lattice, with 3 × (F⁻ added on the polarisation's positive face and H⁺ added on its negative one) in the cell", "series": ["A free film of wurtzite (P6₃mc) AlN with (0001) faces, 3 layers of cations thick, in a 2×2 cell, at its crystal's own lattice. What changes is what cancels the polarisation's bound charge.", "A free film of wurtzite (P6₃mc) AlN with (0001) faces, in a 2×2 cell, at its crystal's own lattice, with 3 × (F⁻ added on the polarisation's positive face and H⁺ added on its negative one) in the cell. What changes is the thickness.", "A free film of a compound in the phase wurtzite (P6₃mc) with (0001) faces, 3 layers of cations thick, in a 2×2 cell, at its crystal's own lattice, with 3 × (F⁻ added on the polarisation's positive face and H⁺ added on its negative one) in the cell. What changes is the compound."], "method": "Plane-wave PAW DFT in VASP 6.6.1, with static nuclei and a 600 eV cutoff, on a neutral periodic film of Al12N12F3H3 with 14 Å of vacuum and a dipole correction. It was cut from the crystal's r²SCAN+rVV10 structure (indexed on a cell of 3.102, 3.102 and 4.970 Å at 90.0°, 90.0° and 120.0°), with a face of 6.203 × 6.203 Å at 60.0°. Energies are on a 3×3 k-mesh. Levels are on a 2×2 one with Γ, which can miss a band's edge, and so are HSE06's energies, as differences from r²SCAN+rVV10's. One-shot HSE06 is HSE06's energy and levels on r²SCAN+rVV10's orbitals, without self-consistency. There is no vibrational energy, substrate or electrode. The learned potential PET-MAD, with an electrostatic term of ours, relaxed 858 arrangements of a face on 1 cut of the crystal, with the inside held, and then 29 whole films. It also relaxed 3 starts made from the forms that like films take at another thickness or strain, in a smaller cell or in a like compound. With steps from PET-MAD, r²SCAN+rVV10 relaxed 3 structures, and this is the lowest that keeps the phase. The others ended +0.06 and +0.07 eV from it. No larger cell was searched, and no other phase unless this film or a like one fell into it. Its cations were cut only as they can be in the face's smallest cell. Every atom was free, with no symmetry. The other functionals' values are single points on that structure and on its crystal's. By our own marks, a film keeps its phase if at most a twentieth of its middle layers' bonds break, as few are new, and as vectors they lie within 0.28 Å of the crystal's on average. A bond that moves by over 1.2 Å counts as broken.", "known_errors": ["We have no measured energy for this sort of ending.", "The crystals' ionisation energies in HSE06, one-shot or self-consistent, against 9 from photoemission on oxides and GaN: 7% off on average (our mark is 10%), and 3 are too large in size; the changes between them are 71% off (mark 50%), and 24 of 27 go the right way. This missed our marks.", "A search with twice the effort, from another seed, found a lower form, by over 0.02 J/m², in 3 of 34 films with an ending or moved ions that keep their phase. The largest gain was 0.09 J/m², or 8% of their mean surface energy.", "The records give the forms so found, but a film with no such start may have missed as much.", "With hydrogen on the faces, the levels depend on which of several nearly tied arrangements is lowest. In 33 of our first 94 watered films with several forms, those within 0.1 eV of each other differed by over 0.5 eV in the vacuum's step, and by up to 1.9 eV, or 30% of an ionisation energy.", "In PBEsol, Quantum ESPRESSO's energies for each area differ from VASP's by 1.1% on average, in 82 of our bare films.", "On average over the 39 of our bare AlN films that had both, one-shot HSE06 differs from self-consistent HSE06 by 0.2% in the energy for each area, +0.12 eV (+1.9%) in the ionisation energy and +0.01 eV (+0.3%) in the gap."], "doubts": ["Some of these results are doubtful; see the notes after them."], "thickness_at_the_crystal's_density_nm": 0.75, "r²SCAN+rVV10_phase": "Of the 32 bonds that its middle has as cut, it has broken 0, and it has made 0 new. As vectors they lie 0.11 Å from the crystal's. The coordination there is 4.0. So it keeps its phase.", "energies": {"about": "The film's energy over that of its crystal and the gases, for the area of its two faces, so it's their mean. The cell takes up 3 HF, as free molecules at 0 K.", "surface_energy_J_per_m2": {"r²SCAN+rVV10": -0.003, "r²SCAN": -0.132, "PBEsol": -0.053, "LDA": -0.12, "one-shot HSE06": -0.066, "HSE06": -0.07}, "the_compound's_usual_phase": "wurtzite (P6₃mc)", "the_film's_energy_over_that_phase's_crystal_and_the_gases_meV_per_cation": {"r²SCAN+rVV10": -1.2, "r²SCAN": -45.9, "PBEsol": -18.4, "LDA": -41.5, "one-shot HSE06": -22.8, "HSE06": -24.3}, "energy_of_the_change_from_the_bare_film_eV": {"for": "each pair of charges", "r²SCAN+rVV10": -2.85, "r²SCAN": -2.781, "PBEsol": -2.629, "LDA": -2.748, "one-shot HSE06": -2.555, "HSE06": -2.557, "methods_agree_on_the_sign": "yes"}}, "r²SCAN+rVV10_stress": {"about": "The film's stress beyond its crystal's, as the mean of its two faces. It's positive where a face would shrink, and x is along the cell's first axis.", "surface_stress_N_per_m": {"xx": 0.25, "yy": 1.13, "xy": 0.77}}, "r²SCAN+rVV10_polarisation": {"the_crystal's_bound_charge_by_formal_charges": "2.84 e on each face of the cell (136 μC/cm²), positive on the top", "opposite_charge_of_the_moved_ions_e": 3, "cations'_mean_shift_against_the_anions_along_x_y_and_the_normal_A": {"in_the_crystal": [0.0, 0.0, 0.588], "in_the_film's_middle": [0.0, 0.0, 0.605]}, "about_that_shift": "The film's is the crystal's, plus the mean change in each middle cation's offset from the centre of the 5 anions that are its nearest in the unstrained crystal.", "that_shift_in_the_middle_along_the_crystal's_as_percent_of_it": 103}, "levels_eV": {"the_top's_vacuum_over_the_bottom's": {"r²SCAN+rVV10": 4.65, "r²SCAN": 4.67, "PBEsol": 4.57, "LDA": 4.63, "HSE06": 4.82}, "about_the_edges": "Against the vacuum beside each face. The film's own edges are its last filled and first empty levels, wherever in the film they lie. The crystal's edges are those of the bulk, placed by the mean potential at the middle layers' cations, so they leave out surface states and confinement.", "the_film's_own_edges": {"r²SCAN+rVV10": {"top": {"ionisation_energy": 8.97, "electron_affinity": 5.44}, "bottom": {"ionisation_energy": 4.32, "electron_affinity": 0.79}, "gap": 3.53}, "one-shot HSE06": {"top": {"ionisation_energy": 9.56, "electron_affinity": 5.47}, "bottom": {"ionisation_energy": 4.9, "electron_affinity": 0.81}, "gap": 4.09}, "HSE06": {"top": {"ionisation_energy": 9.62, "electron_affinity": 5.61}, "bottom": {"ionisation_energy": 4.81, "electron_affinity": 0.8}, "gap": 4.01}}, "the_crystal's_edges": {"r²SCAN+rVV10": {"top": {"ionisation_energy": 9.24, "electron_affinity": 4.33}, "bottom": {"ionisation_energy": 4.59, "electron_affinity": -0.33}, "gap": 4.91}, "one-shot HSE06": {"top": {"ionisation_energy": 9.8, "electron_affinity": 4.21}, "bottom": {"ionisation_energy": 5.15, "electron_affinity": -0.45}, "gap": 5.6}, "HSE06": {"top": {"ionisation_energy": 9.87, "electron_affinity": 4.23}, "bottom": {"ionisation_energy": 5.05, "electron_affinity": -0.59}, "gap": 5.64}}}, "r²SCAN+rVV10_structure": {"about": "Coordinations are Hoppe's effective ones, with their weighted bond lengths. An anion's charge is Bader's, with its hydrogens'. A face's anions are those down to 1.2 Å under its outer layer of cations.", "space_group_within_0.05_A": "Cm", "its_cut_leaves_two_like_faces": false, "the_crystal": {"coordination": 4.0, "bond_A": 1.888, "bader_charge_e": 2.42, "anions": ["8 N on 4 cations at 1.89 Å, -2.42 e"]}, "layers_of_cations_from_the_top": {"coordination": [3.8, 4.0, 3.9], "bond_A": [1.854, 1.892, 1.876], "bader_charge_e": [2.44, 2.41, 2.41]}, "spacings_between_them_A": [2.492, 2.494], "their_changes_from_the_crystal's_percent": [0.3, 0.4], "each_face's_anions_and_any_foreign_ones_inside": {"top": ["2 F on 1 cation at 1.66 Å, -0.86 e", "1 F on 2 cations at 1.91 Å, -0.89 e", "4 N on 4 cations at 1.90 Å, -2.39 e"], "bottom": ["1 N on 3 cations at 1.81 Å, -2.37 e", "3 NH on 3 cations at 1.90 Å, -1.63 e"]}, "cell_A": [[6.203, 0.0, 0.0], [3.102, 5.372, 0.0], [0.0, 0.0, 22.3]], "fractional_positions": {"F": "0.8930 0.8050 0.6871; 0.8439 0.3292 0.6810; 0.3977 0.0521 0.6635", "Al": "0.8410 0.8305 0.6138; 0.3366 0.8586 0.6068; 0.3366 0.3067 0.6068; 0.8257 0.3382 0.6066; 0.1739 0.6640 0.5004; 0.6663 0.6679 0.4978; 0.6663 0.1677 0.4978; 0.1596 0.1711 0.4910; 0.8360 0.8329 0.3869; 0.3281 0.8446 0.3847; 0.3281 0.3291 0.3847; 0.8420 0.3299 0.3835", "N": "0.1852 0.6583 0.5875; 0.6677 0.6731 0.5820; 0.6677 0.1612 0.5820; 0.1467 0.1776 0.5737; 0.8388 0.8315 0.4704; 0.3353 0.8298 0.4694; 0.3352 0.3367 0.4694; 0.8221 0.3399 0.4676; 0.1665 0.1677 0.3615; 0.1676 0.6671 0.3588; 0.6668 0.1656 0.3587; 0.6668 0.6694 0.3587", "H": "0.1630 0.6694 0.3129; 0.6669 0.1578 0.3129; 0.6669 0.6770 0.3129"}}, "notes_on_the_results": {"doubts": ["The bare film leaves this phase, so the energy of the change from it includes that, and is only rough. "]}, "run_times": ["a crystal's r²SCAN+rVV10 relaxation in VASP, with steps from PET-MAD (4 atoms): 162 s on 8 vCPUs (AMD EPYC).", "a search of the faces with the learned potential PET-MAD, 5 runs (6 to 30 atoms): 54 to 183 s each on 16 vCPUs (AMD EPYC, Intel Xeon).", "a film's r²SCAN+rVV10 relaxation in VASP, with steps from PET-MAD, 3 runs (30 atoms): 432 to 848 s each on 16 vCPUs (AMD EPYC).", "relaxations with the learned potential PET-MAD, 4 runs (6 to 30 atoms): 24 to 34 s each on 8 vCPUs (AMD EPYC, Intel Xeon).", "a film's single points in VASP, in r²SCAN+rVV10, r²SCAN, PBEsol and the LDA, with Bader's charges by critic2 (30 atoms): 521 s on 16 vCPUs (AMD EPYC).", "a film's one-shot HSE06 single point in VASP, after one in r²SCAN+rVV10 (30 atoms): 206 s on 16 vCPUs (Intel Xeon).", "a film's HSE06 single point in VASP, after one in r²SCAN+rVV10 (30 atoms): 588 s on 16 vCPUs (Intel Xeon).", "a crystal's single points in VASP, in r²SCAN+rVV10, r²SCAN, PBEsol and the LDA, with Bader's charges by critic2, 3 runs (4 to 16 atoms): 78 to 229 s each on 8 vCPUs (AMD EPYC).", "a crystal's one-shot HSE06 single point in VASP, after one in r²SCAN+rVV10, 3 runs (4 to 16 atoms): 40 to 93 s each on 8 vCPUs (AMD EPYC).", "a crystal's HSE06 single point in VASP, after one in r²SCAN+rVV10 (16 atoms): 180 s on 32 vCPUs (AMD EPYC).", "a crystal's HSE06 single point in VASP, after one in r²SCAN+rVV10, 2 runs (4 atoms): 76 to 232 s each on 16 vCPUs (AMD EPYC, Intel Xeon).", "a film's r²SCAN+rVV10 relaxation in VASP, with steps from PET-MAD, 4 runs (6 atoms): 191 to 1,910 s each on 8 vCPUs (AMD EPYC, Intel Xeon).", "a film's single points in VASP, in r²SCAN+rVV10, r²SCAN, PBEsol and the LDA, with Bader's charges by critic2 (6 atoms): 206 s on 8 vCPUs (AMD EPYC).", "a film's one-shot HSE06 single point in VASP, after one in r²SCAN+rVV10 (6 atoms): 67 s on 8 vCPUs (Intel Xeon).", "a film's HSE06 single point in VASP, after one in r²SCAN+rVV10 (6 atoms): 153 s on 8 vCPUs (AMD EPYC).", "a molecule's r²SCAN+rVV10 relaxation in VASP, and its single points in the other functionals (2 atoms): 496 s on 16 vCPUs (AMD EPYC)."]}